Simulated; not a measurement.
{"formula": "Ca4La2Sb3O2", "space_group": "I4/mmm", "property": "plasma frequency and Fermi velocity", "method": {"name": "r²SCAN+rVV10", "program": "The DFT code and BoltzTraP2 26.3.1", "known_error": "In our tests on 28 metals, its plasma frequencies missed the measured ones by 13% in the median and were mostly too high, most of all in the magnets Fe and FeSn, at 1.7 and 2.6 times the measured."}, "notes": ["BoltzTraP2 interpolated the bands from 198 irreducible k-points. The sums over the Fermi surface are at 300 K, without spin–orbit coupling. The plasma frequency is Drude's, unscreened. All electrons are taken to have one mean free path λ, which isn't calculated. Correlations that make electrons heavier are left out."], "caution": "Some of these results are doubtful; see the notes after them.", "values": {"plasma_frequency_eV": 2.19, "rms_fermi_velocity_1e5_m_per_s": 4.22, "resistivity_times_mean_free_path_1e-16_ohm_m2": 45.8, "lowest_plasma_frequency_eV": 0.13, "highest_plasma_frequency_eV": 2.68, "resistivity_times_mean_free_path_along_best_axis_1e-16_ohm_m2": 30.6, "resistivity_times_mean_free_path_along_worst_axis_1e-16_ohm_m2": null}, "structure": {"cell": {"a": 4.71, "c": 25.605}, "sites": [["Ca", "8g", 0, 0.5, 0.0817], ["La", "4e", 0, 0, 0.3081], ["Sb", "2a", 0, 0, 0], ["Sb", "4e", 0, 0, 0.1754], ["O", "4e", 0, 0, 0.4001]], "relaxed_in": "r²SCAN+rVV10", "starting_structure": "a calculated one from the Alexandria database"}, "ground_state": {"method": "r²SCAN+rVV10", "program": "dft", "energy_above_hull_meV_per_atom": 18, "magnetic_order": "none"}, "notes_on_the_results": {"notes": ["The plasma frequency is 2.68 eV in the ab plane and 0.13 along c, with a root mean square of 2.19. On their own k-mesh, these sums have 0.27 states per eV and atom at the Fermi level.", "The resistivity times λ is 30.6 × 10⁻¹⁶ Ω m² in the ab plane and 12000 along c, with a harmonic mean of 45.8. A product of over 999 isn't given as a value, since it is only rough, and the k-mesh's noise can make it far too low.", "A plasma frequency under 0.2 eV may be mostly the k-mesh's noise."]}, "run_times": {"this_property": ["r²SCAN+rVV10 single point with band energies, 5 runs (11 atoms, 144 k-points): from 8 s (bands at 35 k-points) to 30 s (bands at 320 k-points) on 16 vCPUs (AMD EPYC), summing to 98 s.", "BoltzTraP2, band interpolation and Boltzmann transport, 3 runs (11 atoms, 3 bands): from 2 s (35 irreducible k-points) to 2 s (198 irreducible k-points) on 4 vCPUs (AMD EPYC), summing to 6 s.", "Together these used 27 vCPU-minutes."]}}